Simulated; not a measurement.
{"formula": "LaMnF5", "space_group": "C2/c", "property": "refractive index and optical absorption", "method": {"name": "r²SCAN+U by independent particles, moved to HSE06's gap, without excitons, local fields, phonons or spin–orbit coupling", "program": "dft", "known_error": "We have no test on magnets, and in our tests on 54 other crystals with direct gaps over 1.2 eV, it missed the refractive index measured below the gap by 3% on average."}, "notes": ["In a magnet one shift for all transitions is crude, and those within an ion's own shell, which colour many such crystals, are missing. r²SCAN+U misplaces the f levels of La, so the transitions from or to them are unreliable.", "The onsets share the error of HSE06's gap. We have no test on such salts of divalent manganese, and in our tests on ten ionic halides without moments, to which it gave 4 to 6 eV, HSE06 was 1.1 to 2.6 eV narrower than the measured band gap.", "Coordinates of k are in the reciprocal axes of the conventional cell.", "The remaining notes are on the crystal's structure and ground state.", "In our tests on five chlorides and bromides, the gap in r²SCAN with a U was up to 1.5 eV too narrow. We have tested no fluoride, whose gap may be several eV too narrow.", "r²SCAN+U can choose the wrong magnetic order, or give one to a crystal that really has none."], "structure": {"cell": {"a": 9.526, "b": 6.965, "c": 8.054, "beta": 114.9}, "sites": [["La", "4e", 0, 0.4469, 0.25], ["Mn", "4a", 0, 0, 0], ["F", "4e", 0, 0.1003, 0.25], ["F", "8f", 0.0074, 0.3095, 0.9677], ["F", "8f", 0.2375, 0.0198, 0.6216]], "relaxed_in": "r²SCAN+U (U = 1.7 eV on Mn)", "starting_structure": "a guess, made by putting other elements into a known structure and scaling its cell"}, "values": {"refractive_index_at_long_wavelengths": 1.47, "electronic_permittivity": 2.17, "refractive_index_at_589_nm": 1.48, "refractive_index_at_589_nm_by_polarisation": {"along b": 1.47, "along c": 1.47, "perpendicular to the bc plane": 1.5}, "birefringence_at_long_wavelengths": 0.021, "birefringence_at_589_nm": 0.022, "abbe_number": 70, "onset_of_direct_absorption_at_1_per_μm_eV": 5.6, "onset_above_band_gap_eV": 0.16, "onset_of_direct_absorption_at_10_per_μm_eV": 5.92, "direct_absorption_at_589_nm_per_μm": 0, "efficiency_of_an_ideal_solar_cell_0.5_μm_thick_by_direct_absorption_percent": 0.0}, "ground_state": {"method": "r²SCAN+U", "program": "dft", "energy_above_hull_meV_per_atom": 102, "magnetic_order": "antiferromagnetic"}, "notes_on_the_results": {"notes": ["Every transition is moved up by 1.18 eV, which makes the least direct gap 5.53 eV, as in HSE06. The band gap in HSE06 is 5.44 eV, and without phonons nothing is absorbed between the two.", "The transition across r²SCAN+U's least direct gap, at a point near k = (0.24, 0.52, 0), is forbidden or nearly so: its Kane energy 2|p|²/m is under 0.01 eV. No transition at that point up to 3.0 eV higher has a mean Kane energy of 1 eV.", "Some polarisation reaches 1 per μm at 5.59 eV, and each has done so by 5.86 eV. But they don't all reach it at once until 6.90 eV.", "Up to 13 eV, the mean ε₂, smoothed, has peaks of 0.28 at 5.9 eV, 0.23 at 7.3 eV, 2.5 at 10.8 eV and 2.7 at 11.9 eV."]}, "run_times": {"this_property": ["HSE06 single point with band energies (14 atoms, 30 k-points, bands at 7 k-points, spin-polarised): 47 s on 16 vCPUs (AMD EPYC).", "r²SCAN+U single point with independent-particle optics, 2 runs (14 atoms, 180 k-points, spin-polarised): 65 s (1 k-point for the optics, 61 empty bands) and 22 min (83 empty bands) on 16 vCPUs (AMD EPYC).", "Together these used 6.4 vCPU-hours."]}}